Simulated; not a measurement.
{"formula": "Hf4C2BiS", "space_group": "P-6m2", "property": "orbital make-up of the electronic states", "method": {"name": "r²SCAN, with Löwdin's projections of the states", "program": "our DFT code", "known_error": "In our tests on 61 crystals, our DFT code and VASP agreed within 0.05 eV on a centre and 1 point on a share nine times in ten, but another choice of orbitals often changes a share by 10 to 60% of itself, and typically moves a centre by 0.1 eV, or by 0.3 for an early metal's d and 0.7 for a metal's p."}, "notes": ["Our DFT code projects the states on free atoms' orbitals, made orthogonal by Löwdin's method, and our own script averages over energy, so counts and shares are approximate.", "A shell's centre is the mean energy of the middle 80% of its filled states, over all its element's atoms, and its marks are the means around their 10% and 90% points. Its count includes its share of the bonds, so a formally empty shell has one too.", "Energies are from the Fermi level, and states are counted down to −17 eV. A shell may have gaps between its marks, so its centre is a mean and needn't be a level. Weight in a distant band can pull a mark far out, and the centre too.", "Densities of states are of both spins, and are converged to about 5%, except beside narrow peaks and in dips. Those at the Fermi level are averaged over about 0.1 eV, so beside a steep edge they take in its tail.", "The rest of the states lies in shells that aren't named, such as most elements' outer s, or in no orbital, as between the atoms. Most metals' empty p shells aren't projected on, so their neighbours' counts and shares take in part of that weight.", "These states are calculated without spin–orbit coupling, which would split Bi 6p and Hf 5d."], "structure": {"cell": {"a": 3.405, "c": 13.13}, "sites": [["Hf", "2g", 0, 0, 0.3626], ["Hf", "2h", "1/3", "2/3", 0.1823], ["C", "2i", "2/3", "1/3", 0.2722], ["Bi", "1a", 0, 0, 0], ["S", "1d", "1/3", "2/3", 0.5]], "relaxed_in": "r²SCAN", "starting_structure": "a calculated one from the Open Quantum Materials Database"}, "values": {"filled_shells": {"Hf 5d": {"electrons_per_atom": 3.0, "centre_eV": -3.84, "lower_mark_eV": null, "upper_mark_eV": -0.7}, "C 2p": {"electrons_per_atom": 3.3, "centre_eV": -4.07, "lower_mark_eV": -5.8, "upper_mark_eV": -3.2}, "Bi 6s": {"electrons_per_atom": 1.7, "centre_eV": -11.87, "lower_mark_eV": -13.7, "upper_mark_eV": -7.3}, "Bi 6p": {"electrons_per_atom": 3.4, "centre_eV": -3.84, "lower_mark_eV": -7.0, "upper_mark_eV": -1.1}, "S 3p": {"electrons_per_atom": 4.6, "centre_eV": -5.61, "lower_mark_eV": -7.3, "upper_mark_eV": -3.5}}, "states_at_the_fermi_level_per_eV_per_atom": 0.28, "mean_states_per_eV_per_atom_in_ranges_from_the_fermi_level": {"−1.5 to 0 eV": 0.28, "−0.3 to 0 eV": 0.25, "0 to 0.3 eV": 0.33, "0 to 1.5 eV": 0.42}, "shares_at_the_fermi_level_percent": {"Hf 5d": 70, "Bi 6p": 18, "C 2p": 4, "S 3p": 1, "Bi 6s": 1, "the rest": 5}, "states_at_the_fermi_level_per_eV_per_atom_of_its_element": {"Hf 5d": 0.4, "C 2p": 0.047, "Bi 6s": 0.021, "Bi 6p": 0.41, "S 3p": 0.028}}, "ground_state": {"method": "r²SCAN", "program": "our DFT code", "energy_above_hull_meV_per_atom": 17, "magnetic_order": "none"}, "notes_on_the_results": {"notes": ["Part of Hf 5d lies far down, among the s bands, which pull its lower mark down to −10.0 eV, so that isn't given as a value.", "Within 1.5 eV of the Fermi level the density of states, per eV and atom and averaged over about 0.1 eV, is highest (0.51) at +1.25 eV. Within 1.5 eV of the Fermi level it is lowest (0.23) at the lower end of that range."]}, "run_times": {"this_property": ["Our DFT code, r²SCAN single point with density of states (8 atoms, 432 k-points, 2,420-point k-mesh for the density of states): 69 s on 4 vCPUs (AMD EPYC)."]}}